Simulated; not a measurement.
{"formula": "LiGdO2", "space_group": "Pnma", "property": "lattice thermal conductivity", "of": {"temperature_K": 300}, "method": {"name": "the phonons' Boltzmann equation with three-phonon, four-phonon and isotope scattering but none by spins, and wave-like tunnelling between branches, on forces from r²SCAN", "program": "The DFT code, phono3py 4.13 and FourPhonon 1.3, with our own scripts for the force constants", "known_error": "In our test of r²SCAN near 300 K on 7 crystals with such strongly damped phonons, it was typically a factor of 1.4 from the measured value, and mostly too low. None of those was a metal or a magnet, or held hydrogen."}, "notes": ["The crystal is taken as perfectly ordered, and any mixing of its elements on one kind of site, as in a solid solution, would usually lower the conductivity, and greatly if their masses differ widely.", "The conductivity is a mean over directions, for the perfect lattice as it is at 0 K, whether or not that survives to this temperature.", "The force constants were fitted to the forces in 86 randomly displaced supercells, with Born charges found by perturbation theory with PBEsol, on the crystal as relaxed in that.", "The forces are those of the antiferromagnetic state that was calculated, at 0 K. Heat that the spins carry is left out, and so is their scattering of phonons. That scattering would lower the lattice's part, above all where the spins are disordered. In our test at 300 K, MnF₂, MnO and MnTe, and NiO and Fe₂O₃ with a U, came out at 0.7 to 1.4 times their measured conductivities, but Cr₂O₃ at 3.4 times.", "The strongest bonds set the cubic forces' share, which says little of a loosely held atom.", "The carriers' medians are weighted by the heat that each mode carries, and that of the free path needn't be the product of the other two. These medians follow whichever modes still carry the heat, so more scattering can raise them.", "Branches are counted from the lowest at each wavevector.", "The phonons' mesh has 585 wavevectors, and a listed mode's share of the heat is that of all its equivalent wavevectors together. The modes nearest Γ also stand for the longer waves that the mesh misses, so their shares, and those of the lowest frequencies, depend on the mesh.", "Tunnelling between branches is in the conductivity, and is left out of the shares of the heat and of the medians.", "The heat capacity and the diffusivity too are the vibrations' alone.", "Wavevectors q are in the reciprocal axes of the conventional cell.", "The remaining notes are on the crystal's structure and ground state.", "The gap in r²SCAN is typically 20 to 30% too narrow, by our tests.", "r²SCAN can choose the wrong magnetic order, or give one to a crystal that really has none."], "caution": "Some of these results are doubtful; see the notes after them.", "values": {"conductivity_W_per_m_K": 4.7, "conductivity_by_axis_W_per_m_K": {"a": 5.1, "b": 5.1, "c": 3.8}, "isotopically_pure_conductivity_W_per_m_K": 4.7, "conductivity_in_100_nm_grains_W_per_m_K": 3.1, "conductivity_by_axis_within_one_100_nm_grain_W_per_m_K": {"a": 2.7, "b": 4.2, "c": 2.3}, "frequency_below_which_heat_is_carried_in_100_nm_grains_cm-1": {"50%": 75, "90%": 227}, "percent_of_heat_by_the_lowest_three_branches_in_100_nm_grains": 45, "lattice_thermal_diffusivity_mm2_per_s": 1.8, "isochoric_heat_capacity_MJ_per_m3_K": 2.57, "heat_carriers": {"median_free_path_nm": 39, "median_speed_km_per_s": 2.8, "median_lifetime_ps": 12, "percent_of_heat_capacity_that_carries_half_the_heat": 0.47}, "frequency_below_which_heat_is_carried_cm-1": {"50%": 51, "90%": 151}, "percent_of_heat_by_frequency_cm-1": {"0 to 50": 46, "50 to 100": 32, "100 to 150": 12, "150 to 200": 4, "200 to 250": 1, "250 to 300": 1, "300 to 350": 1, "over 350": 4}, "percent_of_heat_by_branch": {"1": 14, "2": 26, "3": 22, "4": 7, "5": 8, "6": 2, "7 to 48": 21}, "modes_that_carry_the_most_heat": [{"branch": 3, "at": "q = (1/5, 0, 0)", "equivalent_wavevectors": 2, "frequency_cm-1": 34, "speed_km_per_s": 5.7, "lifetime_ps": 95, "percent_of_heat": 7.4}, {"branch": 2, "at": "q = (1/5, 0, 1/9)", "equivalent_wavevectors": 4, "frequency_cm-1": 27, "speed_km_per_s": 2.8, "lifetime_ps": 120, "percent_of_heat": 4.8}, {"branch": 3, "at": "q = (0, 0, 1/9)", "equivalent_wavevectors": 2, "frequency_cm-1": 37, "speed_km_per_s": 5.2, "lifetime_ps": 48, "percent_of_heat": 4.0}, {"branch": 3, "at": "q = (1/5, 0, 1/9)", "equivalent_wavevectors": 4, "frequency_cm-1": 51, "speed_km_per_s": 5.3, "lifetime_ps": 18, "percent_of_heat": 2.6}, {"branch": 2, "at": "q = (1/5, 1/13, 0)", "equivalent_wavevectors": 4, "frequency_cm-1": 32, "speed_km_per_s": 3.3, "lifetime_ps": 43, "percent_of_heat": 2.4}, {"branch": 2, "at": "q = (1/5, 0, 0)", "equivalent_wavevectors": 2, "frequency_cm-1": 20, "speed_km_per_s": 3.3, "lifetime_ps": 89, "percent_of_heat": 2.3}, {"branch": 1, "at": "q = (1/5, 0, 0)", "equivalent_wavevectors": 2, "frequency_cm-1": 15, "speed_km_per_s": 2.6, "lifetime_ps": 140, "percent_of_heat": 2.3}, {"branch": 2, "at": "q = (0, 0, 1/9)", "equivalent_wavevectors": 2, "frequency_cm-1": 23, "speed_km_per_s": 3.2, "lifetime_ps": 66, "percent_of_heat": 2.1}], "heat_capacity_weighted_anharmonic_linewidth_percent_of_frequency": 5.2, "cubic_forces_at_classical_thermal_displacements_percent_of_harmonic": 17, "four_phonon_percent_of_heat_carrying_phonons_scattering": 11, "tunnelling_percent_of_conductivity": 9}, "structure": {"cell": {"a": 11.358, "b": 3.429, "c": 5.306}, "sites": [["Li", "4c", 0.0646, 0.25, 0.096], ["Gd", "4c", 0.3595, 0.25, 0.045], ["O", "4c", 0.0269, 0.25, 0.7448], ["O", "4c", 0.2019, 0.25, 0.2994]], "relaxed_in": "r²SCAN", "starting_structure": "a calculated one from the Materials Project"}, "ground_state": {"method": "r²SCAN", "program": "dft", "energy_above_hull_meV_per_atom": 0, "magnetic_order": "antiferromagnetic"}, "notes_on_the_results": {"notes": ["The conductivity would be 12% higher without four-phonon scattering, and unchanged in the relaxation-time approximation.", "Our own correction for the longest sound waves, which phono3py's mesh samples poorly, gives 14% of the conductivity.", "The grains' walls are taken to scatter every phonon. The conductivity in grains includes 0.43 W/(m K) of tunnelling, which was calculated again with the walls' scattering added to the modes' widths. The values by axis within one grain include tunnelling.", "Tunnelling isn't calculated again for the mean values without four-phonon scattering and with one isotope of each element, but is held at 0.43 W/(m K).", "By the fitted force constants, the lowest optical mode at Γ is 56 cm⁻¹, moving the atoms mostly along b, with 83% of its kinetic energy on Gd and 11% on O; and the lowest mode of the waves that double the cell, at q = (1/2, 0, 0), is 36 cm⁻¹, moving the atoms mostly along b, with 82% of its kinetic energy on Gd and 14% on O. Under 40 cm⁻¹ the fit can be off by tens of cm⁻¹, and can hide a weak instability. A mode can be low because its atoms are heavy, so these shares needn't show which atom is held most loosely.", "At 300 K its phonons are strongly damped. Heat then also shifts their frequencies, which is left out, and can change the value by a third or more.", "A separate calculation of its harmonic spectrum, by frozen waves, found no imaginary mode at its own wavevectors."]}, "run_times": {"this_property": ["Drawing of randomly displaced supercells: 1 s on 4 vCPUs (AMD EPYC).", "r²SCAN single point, 82 runs (spin-polarised): from 9 s (80 atoms, 2 k-points) to 66 s (80 atoms, 8 k-points) on 16 vCPUs, summing to 31 min.", "r²SCAN single point, 8 runs (48 atoms, 4 k-points, spin-polarised): 27 to 34 s each on 4 vCPUs (AMD EPYC), summing to 4.0 min.", "PBEsol single point, 2 runs (16 atoms, spin-polarised): 15 s (48 k-points) and 31 s (216 k-points) on 4 vCPUs (AMD EPYC).", "PBEsol relaxation (16 atoms, 48 k-points, spin-polarised, 7 steps): 24 s on 4 vCPUs (AMD EPYC).", "PBEsol single point with band energies, 2 runs (16 atoms, 216 k-points, spin-polarised): 12 s (bands at 14 k-points) and 21 s (bands at 91 k-points) on 16 vCPUs (AMD EPYC).", "PBEsol DFPT permittivity and Born charges with their ground state (16 atoms, 48 k-points, further k-points of its own for the field's response, spin-polarised): 37 s on 16 vCPUs (AMD EPYC).", "phono3py and FourPhonon, phonon Boltzmann transport with three-phonon scattering and randomly sampled four-phonon processes, after a fit of force constants to given forces (16 atoms, 585 three-phonon q-points): 6.1 min on 16 vCPUs (AMD EPYC).", "Together these used 11 vCPU-hours."]}}